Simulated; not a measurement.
{"material": "amorphous Si₆₀B₄₀ at 2.215 g/cm³", "family": "covalent amorphous films", "design": {"base": "B", "second": "Si", "second_percent": 60, "third": null, "third_percent": 0, "fourth": null, "fourth_percent": 0, "packing": 94}, "nominal_atomic_percent": {"B": 40.0, "Si": 60.0}, "method": "One cell of this glass, which learned potentials quenched from the melt and DFT then relaxed. One cell's values scatter about the glass's. Springs hindered gas molecules from forming while it was hot, and where there is Si they also hinder any O from bonding to C or H. The density is an input. So fast a quench leaves far more dangling bonds than a real film has, and the composition may really crystallise or unmix. VASP then calculated the cells in r²SCAN+rVV10 at one k-point, without spin. A cell counts as relaxed if no force is over 0.15 eV/Å. A learned potential proposes how the ions follow a strain or a field, and directions in which it slides are pinned. That can leave one cell's modulus a fifth too high. The moduli are Voigt's averages, an upper bound. Neighbours are counted within 0.4 Å of the sum of their covalent radii but not across four-membered rings, and their means are over the atoms other than hydrogen. The mean bond length averages each kind of bond's median, and leaves out bonds to hydrogen. The formation energy is from the elements' crystals and molecules, whose runs had their own cutoff and k-meshes, with no correction. The electrons' responses are plain r²SCAN's. The spectrum is of independent electrons on a finer mesh, with the empty bands raised by HSE06's shift. The index is at 633 nm, from ε∞ in a finite field, with that spectrum's dispersion. A defect's absorption can pull a cell's index below √ε∞.", "check_against_measurements": {"summary": "Against measurements on deposited films, at their measured densities, this method's mean error, and its root-mean-square error in a change, were: Young's modulus 15% high and 31% (9 cases, and 4 with no value); index 31% high and 76% (10 cases, and 7 with no value); dielectric constant κ 4% low and 23% (13 cases, and 1 with no value). Over amorphous materials of all sorts, they were 1% high and 2% for 50 bond lengths, and 1% high and 13% for 53 coordination numbers. The index did no better than predicting no change. No formation energy or thermal conductivity was compared.", "properties": {"Young's modulus": {"bar": "missed, with an error in a change of 31%, against a bar of 22% and 143% for predicting no change", "least_change_taken_as_resolved": "37%"}, "dielectric constant κ": {"bar": "missed, with an error in a change of 23%, against a bar of 15% and 40% for predicting no change", "least_change_taken_as_resolved": "27%"}, "mean bond length": {"bar": "missed, with an error in a change of 2.7% among films, against a bar of 2% and 22% for predicting no change", "least_change_taken_as_resolved": "4%"}, "mean coordination number": {"bar": "missed, with an error in a change of 13% (15% among films), against a bar of 10% and 69% for predicting no change", "least_change_taken_as_resolved": "17%"}}, "failed": {"refractive index": "an error in a change of 76%, against a bar of 3.5% and 18% for predicting no change"}}, "atoms_in_the_cell": {"B": 40, "Si": 60}, "density_g_per_cm3": 2.215, "youngs_modulus_gpa": 122.587, "mean_coordination": 4.54, "mean_bond_length_angstrom": 2.105, "formation_energy_ev_per_atom": 0.332, "pressure_gpa": -4.822, "bulk_modulus_gpa": 68.833, "shear_modulus_gpa": 50.943, "hse06_gap_between_levels_at_gamma_ev": 0.298, "failures": ["It gave no response to a field. Its gap in r²SCAN is under 0.25 eV, which is too narrow for a finite field."], "structure_from_the_learned_potential": {"cubic_cell_side_angstrom": 11.665, "positions_angstrom": {"B": [[3.051, 6.649, 6.266], [8.161, 1.194, 9.63], [9.689, 2.205, 9.942], [10.632, 2.82, 11.26], [0.515, 5.206, 6.307], [10.152, 0.016, 5.955], [2.547, 4.78, 8.527], [8.192, 3.012, 9.484], [10.282, 4.905, 3.516], [7.001, 2.155, 8.45], [7.773, 0.59, 7.842], [1.553, 3.868, 1.773], [4.198, 5.081, 6.094], [1.137, 10.088, 6.475], [0.03, 5.877, 0.434], [3.836, 5.755, 7.689], [1.218, 4.559, 0.198], [1.702, 3.821, 7.079], [11.145, 4.516, 11.224], [3.045, 3.752, 5.754], [2.302, 6.464, 8.164], [7.696, 2.075, 6.762], [0.502, 9.367, 4.909], [4.636, 5.104, 11.113], [2.905, 10.063, 6.494], [1.271, 5.584, 1.557], [5.805, 4.027, 0.064], [0.919, 5.302, 7.998], [9.648, 3.509, 8.638], [8.017, 3.567, 7.814], [3.013, 5.311, 4.864], [8.839, 4.686, 2.657], [3.709, 3.995, 7.419], [4.594, 3.443, 10.646], [1.162, 6.722, 6.869], [9.94, 11.614, 2.863], [1.583, 6.208, 5.241], [1.818, 10.561, 5.076], [8.971, 1.021, 6.44], [1.502, 4.385, 5.131]], "Si": [[8.17, 7.586, 6.545], [4.012, 8.456, 5.939], [9.812, 10.443, 1.213], [2.784, 4.459, 10.525], [0.752, 11.14, 10.067], [6.458, 10.815, 7.096], [7.329, 5.452, 7.324], [4.943, 2.797, 8.723], [0.058, 8.421, 6.837], [4.21, 11.521, 6.884], [1.767, 9.796, 8.359], [9.36, 8.19, 2.269], [7.891, 6.415, 1.901], [6.115, 5.349, 5.306], [11.152, 6.484, 2.58], [2.027, 7.82, 9.637], [8.774, 8.679, 4.515], [10.427, 10.366, 4.476], [9.666, 2.926, 6.73], [10.464, 4.697, 5.443], [10.853, 5.031, 9.239], [4.533, 10.868, 2.588], [1.094, 7.669, 3.895], [9.627, 11.199, 7.889], [6.066, 8.483, 7.203], [11.049, 1.06, 9.025], [5.53, 4.251, 2.009], [3.894, 5.746, 3.058], [0.294, 9.808, 0.287], [3.436, 8.271, 11.575], [7.175, 3.926, 3.655], [9.75, 7.202, 9.815], [7.639, 4.201, 11.008], [3.356, 3.21, 2.34], [7.972, 0.321, 3.309], [0.063, 7.621, 11.027], [1.225, 1.919, 7.735], [0.327, 3.673, 3.473], [9.668, 8.729, 7.973], [11.495, 1.316, 2.766], [0.459, 0.352, 6.157], [2.767, 10.476, 0.794], [6.002, 6.835, 3.412], [9.412, 3.999, 0.797], [2.452, 0.774, 11.064], [8.031, 0.072, 11.391], [7.732, 6.561, 11.157], [3.275, 1.171, 8.732], [6.356, 0.438, 1.394], [5.381, 6.938, 10.8], [2.488, 7.14, 1.898], [4.915, 0.681, 4.681], [0.684, 2.292, 0.586], [7.032, 10.254, 4.725], [5.508, 6.571, 8.485], [3.279, 2.247, 4.448], [5.176, 9.012, 3.91], [4.791, 2.228, 0.666], [7.021, 1.868, 4.823], [1.657, 0.613, 4.063]]}}, "structure_relaxed_by_dft": {"cubic_cell_side_angstrom": 11.665, "positions_angstrom": {"B": [[3.045, 6.63, 6.263], [8.184, 1.145, 9.579], [9.653, 2.151, 9.984], [10.588, 2.75, 11.338], [0.489, 5.213, 6.293], [10.133, 11.615, 6.031], [2.551, 4.744, 8.478], [8.179, 3.019, 9.474], [10.289, 4.936, 3.503], [6.988, 2.147, 8.416], [7.755, 0.582, 7.835], [1.54, 3.916, 1.797], [4.205, 5.048, 6.072], [1.153, 10.067, 6.487], [0.008, 5.888, 0.437], [3.846, 5.726, 7.678], [1.249, 4.622, 0.181], [1.685, 3.826, 7.047], [11.177, 4.47, 11.228], [3.037, 3.731, 5.741], [2.311, 6.436, 8.166], [7.706, 2.064, 6.749], [0.462, 9.356, 4.926], [4.648, 5.18, 11.024], [2.93, 10.051, 6.528], [1.304, 5.675, 1.508], [5.802, 4.115, 0.078], [0.918, 5.285, 7.991], [9.653, 3.483, 8.649], [8.035, 3.558, 7.805], [3.006, 5.296, 4.86], [8.845, 4.652, 2.662], [3.735, 3.979, 7.404], [4.603, 3.509, 10.622], [1.165, 6.717, 6.879], [9.881, 11.58, 2.912], [1.582, 6.215, 5.244], [1.799, 10.549, 5.087], [8.98, 0.997, 6.44], [1.489, 4.382, 5.146]], "Si": [[8.163, 7.549, 6.52], [4.022, 8.426, 5.94], [9.819, 10.464, 1.208], [2.793, 4.483, 10.472], [0.9, 11.156, 10.075], [6.473, 10.764, 7.09], [7.356, 5.431, 7.331], [4.964, 2.819, 8.701], [0.063, 8.416, 6.886], [4.242, 11.518, 6.88], [1.817, 9.745, 8.369], [9.375, 8.199, 2.248], [7.917, 6.372, 1.931], [6.133, 5.325, 5.321], [11.159, 6.5, 2.544], [2.031, 7.784, 9.658], [8.704, 8.636, 4.484], [10.368, 10.318, 4.494], [9.677, 2.934, 6.722], [10.428, 4.747, 5.429], [10.876, 5.012, 9.237], [4.524, 10.882, 2.6], [1.082, 7.677, 3.884], [9.616, 11.163, 7.987], [6.063, 8.444, 7.238], [11.099, 1.038, 9.106], [5.548, 4.296, 2.045], [3.886, 5.745, 3.062], [0.316, 9.824, 0.271], [3.418, 8.332, 11.588], [7.188, 3.908, 3.678], [9.762, 7.193, 9.791], [7.641, 4.236, 10.975], [3.351, 3.242, 2.333], [7.907, 0.323, 3.317], [0.047, 7.627, 11.019], [1.199, 1.926, 7.714], [0.312, 3.679, 3.493], [9.643, 8.723, 7.957], [11.349, 1.322, 3.069], [0.454, 0.344, 6.158], [2.691, 10.537, 0.787], [6.017, 6.803, 3.426], [9.379, 3.963, 0.796], [2.625, 0.92, 11.09], [8.025, 0.013, 11.366], [7.756, 6.578, 11.153], [3.281, 1.193, 8.677], [6.342, 0.484, 1.39], [5.391, 7.024, 10.832], [2.53, 7.207, 1.932], [4.905, 0.692, 4.694], [0.809, 2.515, 0.381], [6.984, 10.235, 4.697], [5.523, 6.51, 8.515], [3.279, 2.241, 4.412], [5.14, 8.986, 3.885], [4.689, 2.21, 0.59], [6.98, 1.864, 4.822], [1.682, 0.567, 4.043]]}}, "run_times": ["melt and quenches on learned NEPs in LAMMPS, and an anneal on PET-MAD-S 1.6, 6 runs (100 atoms): 2,601 to 4,621 s each on 4 vCPUs (AMD EPYC, Intel Xeon).", "r²SCAN+rVV10 relaxation in VASP, 6 runs (100 atoms): 230 to 536 s each on 16 vCPUs (AMD EPYC, Intel Xeon).", "r²SCAN response to a field in VASP, with no result, 2 runs: 40 to 58 s each on 16 vCPUs (AMD EPYC, Intel Xeon).", "r²SCAN+rVV10 elastic constants in VASP, 6 runs (100 atoms): 469 to 842 s each on 16 vCPUs (AMD EPYC, Intel Xeon).", "HSE06 levels in VASP, 4 runs (100 atoms): 47 to 92 s each on 16 vCPUs (AMD EPYC, Intel Xeon).", "r²SCAN optical spectrum in VASP, 4 runs (100 atoms): 346 to 475 s each on 16 vCPUs (AMD EPYC, Intel Xeon).", "r²SCAN response to a field in VASP, 2 runs (100 atoms): 712 to 1,673 s each on 16 vCPUs (AMD EPYC, Intel Xeon).", "r²SCAN+rVV10 force constants in VASP, 2 runs (100 atoms): 405 to 495 s each on 16 vCPUs (AMD EPYC, Intel Xeon)."]}